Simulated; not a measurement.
{"material": "amorphous SiO₂/largely crystalline HfO₂ with an oxide layer of 50% Ge and 50% Ho", "family": "dipole layers between amorphous silica and largely crystalline hafnia", "design": {"dopant": "Ho", "codopant": "Ge", "share": 50}, "added_cations_1e14_per_cm2": {"Ge": 3.63, "Ho": 3.63}, "method": "Learned potentials made this structure. NEP89 quenched the two films, and PET-MAD relaxed them, and then, with every mass set to 25 u, melted the middle of the stack at 5000 K, held it at 3200 K for 4.5 ps, cooled it to 1400 K in 9 ps and then to 100 K, and relaxed it. r²SCAN in our DFT code at 500 eV (PAW, Γ point, dipole correction) then relaxed it for up to 12 steps, towards 0.12 eV/Å. Atoms tagged 0 stayed where the potentials put them, and those tagged 2 moved as one body. The undoped stacks' and crystalline oxides' values were calculated beforehand in our DFT code, with the same PAW files. A threshold shift is the vacuum step of a blank, which is the same stack with a layer of HfO₂, less this stack's. The learned potential is poor for open 4f shells, so it melted Y in place of Ho, and only the DFT relaxation tells the two apart. There Ho is trivalent, with its 4f electrons held in the core, so their levels are left out of the gap.", "check_against_measurements": "This method missed its check: for six elements, differences between mean shifts were 0.32 V off, where 0.25 was allowed and predicting no change gives 0.44. That supports a large change's direction, and not its size. The other quantities are unchecked. No measured shift was compared for Ge. No measured shift was compared for Ho.", "limits": "There is no silicon channel, gate metal or fixed charge, and the layer was put at the interface by hand. The potentials have no explicit long-range electrostatics. PET-MAD's energies favour large dipoles more than r²SCAN's do, so it probably exaggerates differences between layers. The slab's free faces can set its gap. The melt's height is fixed by an assumed volume for each oxide, which the added thickness mostly repeats.", "note": "This is one small glass. Its step scatters from glass to glass by 0.6 to 1.2 V, depending on the layer, so only the mean of many is a prediction. A state's shares are as our DFT code divides it among the atoms, and another division would give other shares.", "caution": "Some of these results are doubtful; see the notes after them.", "zero_of_the_shifts": "The blank only adds HfO₂ to HfO₂, which should shift nothing, yet its vacuum step lies 0.26 ± 0.05 V from that of the stack with no layer, for an unknown cause. So the zero of these shifts is unsure by about that much, and those from the blank were mostly more negative than the measured ones. This layer's mean shift is negative from the blank and positive from the stack with no layer, so the calculation doesn't show which way it moves a threshold.", "threshold_shift_of_all_cells_V": {"mean": -0.225, "standard_error": 0.069, "cells": 126, "mean_from_the_stack_with_no_layer": 0.033}, "r2SCAN": {"vacuum_step_hafnia_less_silica_eV": -0.754, "slab_gap_eV": 3.896, "highest_filled_state_shares": {"Si": 0.0, "O": 0.95, "Hf": 0.05, "Ge": 0.0, "Ho": 0.0}, "lowest_empty_state_shares": {"Si": 0.11, "O": 0.63, "Hf": 0.08, "Ge": 0.15, "Ho": 0.04}, "threshold_shift_V": -0.789, "largest_force_left_eV_per_angstrom": 0.064, "dopants": {"Ge": {"effective_coordination_number": 3.97, "oxygen_bond_angstrom": 1.755, "share_of_its_oxygens_on_Si": 0.53, "share_of_its_oxygens_on_Hf": 0.4}, "Ho": {"effective_coordination_number": 5.45, "oxygen_bond_angstrom": 2.253, "share_of_its_oxygens_on_Si": 0.35, "share_of_its_oxygens_on_Hf": 0.75}}, "Si_O_Si_bridges": 42, "oxygens_on_one_Si": 13, "O_O_bonds": 0}, "structure_from_the_learned_potentials": {"cell_angstrom": [10.5, 10.5, 29.0], "elements": "Si O Si Si Si O O O O Si O O Si O O O O O Si O O Si O O Si Si O Si O Si O O O O Si O O Si O Si O O O Si Si O Si Si Si O Si O O O Si O O O O O O O O Si O O O O O Si O O Hf O Hf O O O O O O Hf O O O Hf Hf O Hf O O Hf Hf Hf O O Hf O Hf O O Hf Hf Hf O Hf O O O Hf O O Hf Hf Hf O O O O O O Hf O O Hf O O O O O O O O O O Hf O O Hf Hf O O O O O Ge O O Ho Ho O O O O O O Ge Ge Ge O Ho Ho O O O O", "tags": "0000100111000100000111001101100111011011100001101100001110011011110010002212121222122121222221112111211221222211221221211221112222211111121111111111111111111111111111", "positions_angstrom": [[8.664, 9.329, 6.152], [10.185, 8.838, 6.091], [7.684, 6.596, 6.005], [7.259, 2.282, 8.431], [4.77, 9.195, 15.478], [2.057, 10.131, 6.073], [5.978, 1.662, 7.637], [4.282, 7.358, 12.069], [3.478, 9.915, 16.238], [2.822, 2.374, 9.008], [9.453, 3.037, 5.158], [3.985, 9.291, 7.548], [4.941, 5.082, 6.178], [9.739, 9.75, 10.051], [10.035, 4.465, 7.407], [1.264, 8.725, 8.136], [8.048, 9.364, 7.672], [1.68, 3.224, 8.204], [7.469, 8.053, 8.471], [3.983, 10.459, 12.019], [3.588, 7.414, 9.562], [2.494, 0.47, 11.411], [6.226, 5.941, 5.662], [8.746, 0.332, 5.541], [5.27, 4.405, 9.097], [3.916, 6.385, 10.8], [8.416, 2.32, 7.315], [8.502, 9.066, 10.984], [4.16, 3.241, 9.235], [5.539, 1.998, 6.091], [4.389, 0.881, 5.821], [1.408, 7.831, 12.969], [0.604, 7.594, 10.433], [7.885, 1.619, 9.791], [3.386, 0.126, 6.862], [2.479, 1.82, 10.496], [2.707, 5.494, 11.384], [2.026, 5.938, 6.025], [8.308, 1.306, 12.798], [5.498, 10.366, 11.259], [6.745, 3.751, 8.945], [6.88, 1.986, 5.168], [7.811, 8.13, 5.403], [4.512, 8.522, 8.849], [0.859, 4.606, 8.321], [0.362, 4.871, 9.811], [0.01, 4.544, 11.322], [1.22, 8.806, 6.515], [2.655, 4.352, 12.802], [5.159, 5.443, 10.336], [9.922, 4.499, 5.778], [8.8, 5.603, 5.383], [1.813, 5.718, 7.626], [5.887, 7.891, 8.33], [0.156, 7.429, 11.987], [1.192, 3.839, 12.196], [7.046, 9.739, 11.506], [4.932, 5.23, 7.781], [3.539, 5.602, 5.56], [1.876, 9.841, 10.439], [1.692, 0.8, 12.766], [0.9, 5.006, 5.262], [5.014, 9.732, 9.865], [0.712, 9.021, 9.668], [7.954, 7.912, 9.987], [3.97, 3.546, 12.222], [4.967, 3.49, 5.867], [1.839, 7.519, 5.772], [9.344, 8.405, 12.229], [8.409, 1.913, 5.744], [7.998, 6.759, 7.619], [3.024, 1.074, 8.106], [6.3, 5.212, 22.316], [7.411, 3.462, 22.026], [4.648, 0.014, 19.774], [10.132, 10.459, 21.828], [8.246, 3.275, 19.345], [7.742, 1.713, 23.84], [1.119, 7.092, 17.893], [4.933, 1.709, 23.792], [10.132, 3.455, 21.824], [3.635, 10.459, 23.415], [4.006, 4.944, 16.29], [2.163, 10.458, 22.023], [7.413, 10.464, 22.026], [0.02, 6.942, 19.482], [1.048, 1.709, 22.305], [6.141, 5.123, 20.26], [1.05, 8.709, 22.308], [2.491, 8.71, 23.838], [2.49, 1.712, 23.831], [8.887, 3.459, 23.413], [1.049, 5.208, 22.306], [10.431, 3.53, 19.354], [9.251, 5.547, 18.694], [5.403, 10.442, 14.551], [6.3, 8.713, 22.314], [8.494, 10.294, 15.636], [2.228, 4.039, 16.188], [5.737, 3.521, 18.189], [4.884, 10.462, 21.832], [4.851, 6.92, 19.73], [5.306, 3.473, 16.166], [8.887, 10.461, 23.415], [7.744, 5.21, 23.842], [9.916, 0.814, 16.594], [10.185, 1.71, 23.784], [4.934, 5.21, 23.791], [2.162, 6.959, 22.024], [6.297, 1.712, 22.315], [3.555, 1.701, 19.608], [2.361, 3.212, 14.155], [3.636, 6.958, 23.416], [3.633, 3.459, 23.415], [10.126, 10.232, 19.693], [10.13, 6.958, 21.824], [4.933, 8.709, 23.788], [3.759, 8.672, 19.229], [2.49, 5.209, 23.837], [6.06, 1.735, 20.229], [0.402, 1.682, 20.062], [8.889, 6.959, 23.416], [7.743, 8.715, 23.842], [8.591, 0.406, 18.438], [4.436, 3.496, 19.817], [3.676, 5.307, 19.544], [4.882, 6.96, 21.831], [10.185, 5.207, 23.781], [4.882, 3.459, 21.832], [2.162, 3.461, 22.02], [10.185, 8.704, 23.784], [6.74, 1.88, 16.447], [0.998, 8.779, 20.143], [9.087, 8.451, 19.243], [3.632, 2.434, 16.285], [7.126, 1.782, 18.491], [6.312, 6.749, 18.343], [7.412, 6.963, 22.031], [7.239, 0.984, 14.695], [7.372, 5.026, 18.601], [7.652, 4.556, 16.508], [0.174, 4.296, 15.34], [9.639, 2.668, 17.404], [2.782, 5.602, 13.899], [0.582, 10.302, 17.857], [7.982, 2.329, 11.407], [1.424, 3.726, 17.93], [5.893, 8.53, 16.347], [7.142, 8.83, 18.128], [0.188, 2.321, 13.574], [0.906, 1.133, 15.331], [5.857, 1.461, 11.513], [6.939, 3.714, 11.844], [0.794, 5.16, 20.235], [10.121, 5.893, 12.12], [3.843, 8.162, 14.567], [3.056, 7.257, 13.343], [5.523, 2.942, 12.486], [9.175, 3.774, 16.075], [9.507, 3.274, 11.494], [3.056, 1.006, 14.686], [2.192, 8.854, 17.774], [6.09, 8.738, 20.21], [5.876, 0.133, 18.265], [8.879, 2.398, 14.971], [5.763, 2.686, 14.203]]}, "structure_after_r2SCAN": {"cell_angstrom": [10.5, 10.5, 29.0], "elements": "Si O Si Si Si O O O O Si O O Si O O O O O Si O O Si O O Si Si O Si O Si O O O O Si O O Si O Si O O O Si Si O Si Si Si O Si O O O Si O O O O O O O O Si O O O O O Si O O Hf O Hf O O O O O O Hf O O O Hf Hf O Hf O O Hf Hf Hf O O Hf O Hf O O Hf Hf Hf O Hf O O O Hf O O Hf Hf Hf O O O O O O Hf O O Hf O O O O O O O O O O Hf O O Hf Hf O O O O O Ge O O Ho Ho O O O O O O Ge Ge Ge O Ho Ho O O O O", "tags": "0000100111000100000111001101100111011011100001101100001110011011110010002212121222122121222221112111211221222211221221211221112222211111121111111111111111111111111111", "positions_angstrom": [[8.664, 9.329, 6.152], [10.185, 8.838, 6.091], [7.684, 6.596, 6.005], [7.259, 2.282, 8.431], [4.927, 9.089, 15.411], [2.057, 10.131, 6.073], [5.978, 1.662, 7.637], [4.282, 7.359, 12.054], [3.685, 9.865, 16.197], [2.833, 2.377, 9.007], [9.453, 3.037, 5.158], [3.985, 9.291, 7.548], [4.941, 5.082, 6.178], [9.763, 9.739, 10.081], [10.035, 4.465, 7.407], [1.264, 8.725, 8.136], [8.048, 9.364, 7.672], [1.68, 3.224, 8.204], [7.469, 8.053, 8.471], [4.013, 10.43, 12.033], [3.587, 7.408, 9.543], [2.539, 0.432, 11.383], [6.226, 5.941, 5.662], [8.746, 0.332, 5.541], [5.282, 4.412, 9.098], [3.941, 6.391, 10.781], [8.416, 2.32, 7.315], [8.518, 9.044, 11.001], [4.166, 3.252, 9.223], [5.539, 1.998, 6.091], [4.389, 0.881, 5.821], [1.427, 7.782, 13.0], [0.637, 7.591, 10.458], [7.932, 1.606, 9.752], [3.386, 0.126, 6.862], [2.521, 1.806, 10.497], [2.741, 5.487, 11.352], [2.026, 5.938, 6.025], [8.37, 1.161, 12.655], [5.516, 10.333, 11.255], [6.752, 3.749, 8.942], [6.88, 1.986, 5.168], [7.811, 8.13, 5.403], [4.512, 8.522, 8.849], [0.859, 4.606, 8.321], [0.369, 4.888, 9.808], [0.068, 4.53, 11.325], [1.22, 8.806, 6.515], [2.752, 4.314, 12.741], [5.202, 5.472, 10.316], [9.922, 4.499, 5.778], [8.8, 5.603, 5.383], [1.813, 5.718, 7.626], [5.887, 7.891, 8.33], [0.178, 7.405, 12.008], [1.274, 3.826, 12.159], [7.037, 9.672, 11.511], [4.932, 5.23, 7.781], [3.539, 5.602, 5.56], [1.928, 9.823, 10.391], [1.736, 0.71, 12.736], [0.9, 5.006, 5.262], [5.007, 9.722, 9.861], [0.728, 9.007, 9.677], [7.982, 7.908, 9.974], [4.116, 3.634, 12.134], [4.967, 3.49, 5.867], [1.839, 7.519, 5.772], [9.355, 8.369, 12.239], [8.409, 1.913, 5.744], [7.998, 6.759, 7.619], [3.024, 1.074, 8.106], [6.601, 5.023, 22.152], [7.713, 3.273, 21.861], [4.929, -0.167, 19.619], [10.434, 10.27, 21.664], [8.489, 3.123, 19.206], [8.044, 1.524, 23.675], [1.395, 6.908, 17.725], [5.235, 1.52, 23.627], [10.433, 3.266, 21.659], [3.937, 10.27, 23.25], [4.226, 4.826, 16.154], [2.465, 10.269, 21.858], [7.715, 10.275, 21.862], [0.281, 6.748, 19.308], [1.35, 1.52, 22.14], [6.425, 4.961, 20.1], [1.351, 8.52, 22.143], [2.793, 8.521, 23.673], [2.792, 1.523, 23.666], [9.189, 3.27, 23.248], [1.351, 5.019, 22.142], [10.652, 3.348, 19.215], [9.507, 5.383, 18.496], [5.554, 10.285, 14.423], [6.602, 8.524, 22.15], [8.689, 10.149, 15.479], [2.425, 3.944, 16.057], [5.984, 3.354, 18.046], [5.185, 10.273, 21.667], [5.129, 6.738, 19.576], [5.493, 3.344, 16.046], [9.188, 10.272, 23.25], [8.046, 5.021, 23.677], [10.124, 0.629, 16.465], [10.487, 1.521, 23.62], [5.236, 5.022, 23.626], [2.464, 6.77, 21.859], [6.599, 1.523, 22.151], [3.837, 1.515, 19.442], [2.533, 3.112, 14.027], [3.938, 6.769, 23.251], [3.935, 3.27, 23.25], [10.372, 10.038, 19.537], [10.432, 6.769, 21.66], [5.235, 8.52, 23.623], [4.036, 8.492, 19.097], [2.792, 5.02, 23.672], [6.342, 1.556, 20.068], [0.652, 1.494, 19.881], [9.191, 6.771, 23.251], [8.045, 8.527, 23.677], [8.832, 0.228, 18.303], [4.71, 3.306, 19.682], [3.961, 5.117, 19.398], [5.184, 6.771, 21.667], [10.487, 5.018, 23.616], [5.184, 3.27, 21.668], [2.464, 3.272, 21.855], [10.487, 8.516, 23.619], [6.921, 1.72, 16.294], [1.282, 8.604, 19.946], [9.344, 8.261, 19.094], [3.798, 2.334, 16.159], [7.378, 1.62, 18.325], [6.582, 6.594, 18.181], [7.713, 6.774, 21.867], [7.405, 0.817, 14.567], [7.626, 4.867, 18.437], [7.836, 4.39, 16.351], [0.342, 4.135, 15.194], [9.794, 2.478, 17.25], [2.825, 5.538, 13.874], [0.794, 10.092, 17.686], [8.094, 2.298, 11.367], [1.609, 3.558, 17.765], [6.067, 8.393, 16.231], [7.394, 8.662, 17.986], [0.381, 2.274, 13.527], [1.116, 1.075, 15.258], [5.848, 1.432, 11.394], [7.033, 3.65, 11.816], [1.042, 4.975, 20.07], [10.16, 5.863, 12.138], [3.893, 8.06, 14.587], [3.084, 7.204, 13.346], [5.598, 2.878, 12.41], [9.349, 3.599, 15.928], [9.608, 3.226, 11.482], [3.22, 0.894, 14.612], [2.428, 8.692, 17.696], [6.384, 8.56, 20.036], [6.151, -0.042, 18.108], [9.029, 2.264, 14.797], [5.844, 2.524, 14.099]]}, "notes_on_the_results": {"known_limit": "Where our DFT code holds a lanthanide's 4f shell in the core, it uses pslibrary's PAW files with an added f projector. That projector was set by agreement with VASP, so a repeat in VASP isn't wholly independent. "}, "run_times": ["melt and quench of 2 cells with the learned potential PET-MAD, 64 runs (166 atoms): 2,345 to 5,804 s each on 4 vCPUs (AMD EPYC, Intel Xeon).", "r²SCAN relaxation in our DFT code, 127 runs (166 atoms): 104 to 1,293 s each on 16 vCPUs (AMD EPYC, Intel Xeon).", "HSE06 single point in our DFT code, 4 runs (166 atoms): 643 to 992 s each on 16 vCPUs (AMD EPYC)."]}